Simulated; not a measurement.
{"formula": "La3Cu8Zn", "space_group": "P3m1", "property": "orbital make-up of the electronic states", "method": {"name": "r²SCAN, with Löwdin's projections of the states", "program": "our DFT code", "known_error": "In our tests on 61 crystals, our DFT code and VASP agreed within 0.05 eV on a centre and 1 point on a share nine times in ten, but another choice of orbitals often changes a share by 10 to 60% of itself, and typically moves a centre by 0.1 eV, or by 0.3 for an early metal's d and 0.7 for a metal's p."}, "notes": ["Our DFT code projects the states on free atoms' orbitals, made orthogonal by Löwdin's method, and our own script averages over energy, so counts and shares are approximate.", "A shell's centre is the mean energy of the middle 80% of its filled states, over all its element's atoms, and its marks are the means around their 10% and 90% points. Its count includes its share of the bonds, so a formally empty shell has one too.", "In our tests against measurement (in arXiv:1505.05245 and arXiv:2007.11150), r²SCAN put the d states of Zn and Cd 1.6 to 3.2 eV too high.", "Energies are from the Fermi level, and states are counted down to −12 eV, or −17 for La 5d and Zn 3d. A shell may have gaps between its marks, so its centre is a mean and needn't be a level. Weight in a distant band can pull a mark far out, and the centre too.", "Densities of states are of both spins, and are converged to about 5%, except beside narrow peaks and in dips. Those at the Fermi level are averaged over about 0.1 eV, so beside a steep edge they take in its tail.", "The rest of the states lies in shells that aren't named, such as most elements' outer s, or in no orbital, as between the atoms. Most metals' empty p shells aren't projected on, so their neighbours' counts and shares take in part of that weight.", "The d shell of La is wide enough to take in part of the neighbours' states, so its weight in the filled states and at the Fermi level can be too high.", "The f shell of La is empty in the free atom, so its count is mixed in from other states, and its weight in the filled states and at the Fermi level depends much on the projection."], "structure": {"cell": {"a": 5.262, "c": 8.573}, "sites": [["La", "1a", 0, 0, 0], ["La", "1a", 0, 0, 0.3959], ["La", "1b", "1/3", "2/3", 0.5463], ["Cu", "1c", "2/3", "1/3", 0.4454], ["Cu", "1c", "2/3", "1/3", 0.9518], ["Cu", "3d", 0.5005, 0.4995, 0.1979], ["Cu", "3d", 0.8265, 0.1735, 0.7133], ["Zn", "1b", "1/3", "2/3", 0.9222]], "relaxed_in": "r²SCAN", "starting_structure": "a calculated one from the Alexandria database"}, "values": {"filled_shells": {"La 5d": {"electrons_per_atom": 2.8, "centre_eV": -2.43, "lower_mark_eV": -5.1, "upper_mark_eV": -0.2}, "La 4f": {"electrons_per_atom": 0.2, "centre_eV": -1.92, "lower_mark_eV": -4.0, "upper_mark_eV": -0.1}, "Cu 3d": {"electrons_per_atom": 9.7, "centre_eV": -3.11, "lower_mark_eV": -4.0, "upper_mark_eV": -2.2}, "Zn 3d": {"electrons_per_atom": 10.0, "centre_eV": -7.36, "lower_mark_eV": -7.4, "upper_mark_eV": -7.3}}, "states_at_the_fermi_level_per_eV_per_atom": 0.6, "mean_states_per_eV_per_atom_in_ranges_from_the_fermi_level": {"−1.5 to 0 eV": 0.47, "−0.3 to 0 eV": 0.63, "0 to 0.3 eV": 0.52, "0 to 1.5 eV": 0.57}, "shares_at_the_fermi_level_percent": {"La 5d": 48, "Cu 3d": 12, "La 4f": 6, "the rest": 33}, "states_at_the_fermi_level_per_eV_per_atom_of_its_element": {"La 5d": 1.15, "La 4f": 0.15, "Cu 3d": 0.11, "Zn 3d": 0.009}}, "ground_state": {"method": "r²SCAN", "program": "our DFT code", "energy_above_hull_meV_per_atom": 97, "magnetic_order": "none"}, "notes_on_the_results": {"notes": ["Within 1.5 eV of the Fermi level the density of states, per eV and atom and averaged over about 0.1 eV, is highest (0.85) at +1.40 eV. Within 1.5 eV of the Fermi level it is lowest (0.28) at −1.10 eV."]}, "run_times": {"this_property": ["Our DFT code, r²SCAN single point with density of states (12 atoms, 256 k-points, 1,800-point k-mesh for the density of states): 81 s on 16 vCPUs (Intel Xeon)."]}}